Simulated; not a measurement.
{"formula": "La3Ni2In3", "space_group": "P-62m", "property": "electric field gradients and quadrupole couplings", "method": {"name": "r²SCAN", "program": "our DFT code", "known_error": "In our tests on 74 crystals, 83 quadrupole couplings of various elements lay typically 10% from the measured ones, and within 25% four times in five, though small ones can be far off."}, "notes": ["The gradients are for atoms at rest. Vzz is the tensor's principal value of largest size. A coupling is the size of eQVzz/h, for the isotope's tabulated quadrupole moment Q (Stone, IAEA, INDC(NDS)-0833, 2021).", "Spin–orbit coupling is left out, which can move the gradients at and beside In. In our tests it moved some heavy elements' by next to nothing, and Bi's in Bi₂Se₃ by over half.", "The gradient at Ni is less sure than the known error says. In our repeats of gradients over 0.3 × 10²¹ V/m² that passed our other checks, our DFT code's and VASP's sizes differed by over a quarter at 17 of 48 sites of Ni and 12 of 44 of Ir, against 4% of all others."], "caution": "Some of these results are doubtful; see the notes after them.", "values": {"sites": {"La": {"Vzz_1e21_V_per_m2": -1.73, "asymmetry": 0.28, "isotope": "139La", "quadrupole_coupling_size_MHz": 8.62, "highest_NQR_line_MHz": 1.83}, "Ni": {"Vzz_1e21_V_per_m2": 6.65, "asymmetry": 0.0, "isotope": "61Ni", "quadrupole_coupling_size_MHz": 26.1, "highest_NQR_line_MHz": 13.0}, "In": {"Vzz_1e21_V_per_m2": -10.3, "asymmetry": 0.46, "Vzz_axis": "at right angles to c", "isotope": "115In", "quadrupole_coupling_size_MHz": 191, "highest_NQR_line_MHz": 31.3}}}, "structure": {"cell": {"a": 7.733, "c": 3.873}, "sites": [["La", "3f", 0.4211, 0, 0], ["Ni", "2d", "1/3", "2/3", 0.5], ["In", "3g", 0.7678, 0, 0.5]], "relaxed_in": "r²SCAN", "starting_structure": "a guess, made by putting other elements into a known structure and scaling its cell"}, "ground_state": {"method": "r²SCAN", "program": "our DFT code", "energy_above_hull_meV_per_atom": 96, "magnetic_order": "none"}, "notes_on_the_results": {"notes": ["By Löwdin's projections, In's p orbital along the axis of Vzz holds 0.82 electrons, and the two across it 0.67 each on average. These counts move charge from anions to cations, so they compare only between sites with like neighbours, and to about 0.03 electron. In our tests an imbalance of under 0.2 electron followed the gradient poorly.", "At La and Ni, a coarser mesh of k-points may change the gradient by up to a quarter, or by 0.04 × 10²¹ V/m² where it is small.", "The remaining notes are on the crystal's structure and ground state.", "Another structure of this formula, one from OQMD in space group C2/m, lies 73 meV per atom below the crystal."]}, "run_times": {"this_property": ["Our DFT code, r²SCAN single point with electric field gradients (8 atoms, 2,541 k-points): 20 s on 16 vCPUs (AMD EPYC).", "Our DFT code, r²SCAN single point with electric field gradients (8 atoms, 1,377 k-points): 80 s on 4 vCPUs (Intel Xeon).", "Our DFT code, r²SCAN single point (8 atoms, 637 k-points): 51 s on 4 vCPUs (Intel Xeon).", "Together these used 14 vCPU-minutes."]}}